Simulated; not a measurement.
{"formula": "FeTe3O7Br", "space_group": "P2_1/c", "property": "relaxed structure and formation energy", "method": {"name": "r²SCAN+U (U = 2.5 eV on Fe)", "program": "our DFT code", "known_error": "On oxides and halides with a U in our tests, it missed measured formation enthalpies by 0.03 eV per atom and volumes by 1% on average. Its competing phases and elements may have used any of our builds. Put on one zero, their energies agreed within 0.13 meV per atom in nine of ten, but about one magnetic run in fifty ended in another state."}, "notes": ["A learned potential took the relaxation's first steps, and DFT finished it. No distortion of lower symmetry was looked for, except any that an order of spins or orbitals brings, so the crystal may be unstable against one.", "The values with spin–orbit coupling rest on a further run, with no atom moved and the spins started along c. All the others leave it out. In our tests on six compounds, our DFT code and VASP differed by 0.01 eV per atom on average in the coupling's effect on the formation energy.", "The hull is built from a list of measured and predicted phases of these elements, in the same method. Most of those were relaxed by a learned potential and then loosely by DFT, which in a few left the potential's cell as it was.", "The energies of the metals with a U, and of O₂, F₂ and Cl₂, each have a shift that is fitted to measured formation enthalpies.", "A label such as Te1 counts that element's sites, in the structure's order.", "Our list of phases has no other structure of this formula, so none was compared.", "In our tests on oxides, the gap in r²SCAN with a U missed measured ones by 0.5 eV on average, and was about as often too wide as too narrow.", "r²SCAN+U can choose the wrong magnetic order, or give one to a crystal that really has none."], "structure": {"cell": {"a": 11.202, "b": 7.407, "c": 10.975, "beta": 109.83}, "sites": [["Fe", "4e", 0.1136, 0.1291, 0.0883], ["Te", "4e", 0.0965, 0.0096, 0.7668], ["Te", "4e", 0.2325, 0.0261, 0.4326], ["Te", "4e", 0.3659, 0.6016, 0.5722], ["Br", "4e", 0.4936, 0.2149, 0.622], ["O", "4e", 0.0384, 0.0103, 0.911], ["O", "4e", 0.0875, 0.6069, 0.834], ["O", "4e", 0.1278, 0.2394, 0.2607], ["O", "4e", 0.1465, 0.1427, 0.5298], ["O", "4e", 0.2624, 0.503, 0.6585], ["O", "4e", 0.2752, 0.5039, 0.4064], ["O", "4e", 0.2758, 0.6721, 0.0577]], "relaxed_in": "r²SCAN+U (U = 2.5 eV on Fe)", "before_relaxation": {"source": "a calculated one from the Materials Project", "space_group": "P2_1/c", "cell": {"a": 11.272, "b": 7.502, "c": 11.098, "beta": 110.03}, "sites": [["Fe", "4e", 0.1133, 0.13, 0.0878], ["Te", "4e", 0.0978, 0.0104, 0.7677], ["Te", "4e", 0.233, 0.0259, 0.4329], ["Te", "4e", 0.3674, 0.6015, 0.5728], ["Br", "4e", 0.494, 0.2122, 0.6216], ["O", "4e", 0.0395, 0.0098, 0.9118], ["O", "4e", 0.0876, 0.6081, 0.8332], ["O", "4e", 0.1301, 0.239, 0.2609], ["O", "4e", 0.1458, 0.142, 0.5294], ["O", "4e", 0.2636, 0.5015, 0.6585], ["O", "4e", 0.2783, 0.5055, 0.4053], ["O", "4e", 0.2778, 0.6715, 0.0593]]}}, "values": {"formation_energy_eV_per_atom": -1.215, "energy_above_hull_meV_per_atom": 0, "band_gap_eV": 2.11, "gap_is_direct": true, "least_direct_gap_eV": 2.11, "density_g_per_cm3": 4.89, "volume_Å3_per_atom": 17.85, "magnetic_order": "antiferromagnetic", "kind_of_order_is_decided_in_this_method": true, "net_moment_μB_per_formula_unit": 0.0, "formation_energy_with_spin_orbit_eV_per_atom": -1.2, "band_gap_with_spin_orbit_eV": 2.05, "dimensions_of_bonding": 3, "is_polar": false, "nearest_neighbours_Å": {"Fe–O": 1.86, "Te–O": 1.87, "Te–Br": 3.16}, "neighbours": {"Fe": "5 O at 1.86 to 2.04 Å", "Te1": "4 O (2 at 1.90, 1 at 2.07 and 1 at 2.11 Å)", "Te2": "4 O (3 at 1.87 to 1.95 and 1 at 2.43 Å) and 1 Br at 3.27 Å [TeO₃ trigonal pyramid]", "Te3": "3 O (1 at 1.88, 1 at 1.90 and 1 at 1.94 Å) and 3 Br (1 at 3.16, 1 at 3.30 and 1 at 3.34 Å) [TeO₃ trigonal pyramid]", "Br": "4 Te at 3.16 to 3.34 Å", "O1": "1 Te at 1.90 Å and 2 Fe at 1.99 and 2.04 Å", "O2, O6 and O7": "2 Te at 1.89 to 2.11 Å (128 to 143° apart)", "O3": "2 Te at 1.90 and 2.43 Å and 1 Fe at 2.02 Å", "O4 and O5": "1 Te at 1.87 to 1.88 Å and 1 Fe at 1.86 to 1.89 Å (Te–O–Fe 128 to 143°)"}, "shortest_distances_of_other_pairs_Å": {"Fe–Fe": 3.25}, "lowest_mixture_of_other_formulas": [{"formula": "FeTe2O5Br", "space_group": "P2_1/c", "share_of_atoms": 0.75, "formation_energy_eV_per_atom": -1.219, "structure_is_from": "the Materials Project"}, {"formula": "TeO2", "space_group": "P4_32_12", "share_of_atoms": 0.25, "formation_energy_eV_per_atom": -1.155, "structure_is_from": "the Materials Project"}], "energy_above_that_mixture_meV_per_atom": -12}, "notes_on_the_results": {"notes": ["Through its 5 O, Fe shares an edge with 1 Fe, and corners with 6 Te. Through its 4 O, Te1 shares corners with 3 Fe and 3 Te (Te–O–Te 128 to 143°). Through its 1 Br and 4 O, Te2 shares corners with 2 Fe and 6 Te (Te–O/Br–Te 91 to 135°). Through its 3 Br and 3 O, Te3 shares an edge with 1 Te, and corners with 1 Fe and 9 Te (Te–O/Br–Te 91 to 143°).", "The formation energy is relative to Fe's fitted energy, trigonal Te, solid Br₂ and O₂'s fitted energy.", "The relaxed crystal is itself among the listed phases, one from the Materials Project, and the Materials Project or the COD lists a sample in its space group.", "Occupations of the d shells' natural orbitals, out of 1 for each spin, with U = 2.5 eV on Fe: Fe, majority 1.00 × 2, 0.99 × 3 and minority 0.24, 0.22, 0.16, 0.10, 0.08.", "The band gap is direct, at the zone-boundary point k = (0.5, 0, 0). The conduction bands are as low at Γ, to within 0.01 eV. Here k is in the reciprocal axes of the conventional cell."]}, "run_times": {"relaxation_and_ground_state": ["The learned potential PET-OMat, first guess at the structure, which DFT may not use (48 atoms): 12 s on 4 vCPUs (AMD EPYC).", "Our DFT code, r²SCAN+U single point, 15 runs: from 10 s (48 atoms, 18 k-points, light settings) to 57 s (96 atoms, 9 k-points, spin-polarised, light settings) on 16 vCPUs, summing to 6.7 min.", "Our DFT code, r²SCAN+U relaxation, 4 runs (48 atoms, spin-polarised): from 43 s (48 k-points, 2 steps) to 1.9 min (18 k-points, 9 steps) on 16 vCPUs (AMD EPYC), summing to 4.9 min.", "Our DFT code, r²SCAN+U single point with band energies, 3 runs (48 atoms, spin-polarised): from 46 s (12 k-points, bands at 13 k-points) to 2.1 min (48 k-points, bands at 50 k-points) on 16 vCPUs (AMD EPYC), summing to 4.5 min.", "Our DFT code, r²SCAN+U+SOC single point with band energies (48 atoms, 12 k-points, bands at 13 k-points): 94 s on 16 vCPUs (AMD EPYC).", "Together these used 4.7 vCPU-hours."]}}